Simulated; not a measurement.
{"formula": "FeRh6Ir", "space_group": "P4/mmm", "property": "altermagnetism and spin splitting", "method": {"name": "r²SCAN", "program": "dft", "known_error": "Its classing of a given order agreed with a second analysis for all 137 antiferromagnets in our tests, so it is as sure as the calculated order and structure."}, "notes": ["The values leave out spin–orbit coupling.", "The remaining notes are on the crystal's structure and ground state.", "r²SCAN puts the magnetic metals Cr, Fe and Co too low in energy beside many of their compounds, so one that has been made can seem unstable, most of all where that element is among its competing phases.", "A non-collinear magnetic order, of which none was calculated, may be lower.", "r²SCAN can give a metal moments that are too large, or that the real one lacks, and can choose the wrong order."], "values": {"is_altermagnet": false, "largest_spin_moment_within_a_sphere_μB": 3.37}, "structure": {"cell": {"a": 5.36, "c": 3.8}, "sites": [["Fe", "1a", 0, 0, 0], ["Rh", "2f", 0, 0.5, 0], ["Rh", "4k", 0.2497, 0.2497, 0.5], ["Ir", "1c", 0.5, 0.5, 0]], "relaxed_in": "r²SCAN", "starting_structure": "a calculated one from the Alexandria database"}, "ground_state": {"method": "r²SCAN", "program": "dft", "energy_above_hull_meV_per_atom": 23, "magnetic_order": "antiferromagnetic"}, "notes_on_the_results": {"notes": ["In the calculated order, spins are opposed in all of the Fe–Fe pairs at 3.80 Å and in all at 5.36 Å. The real crystal's pattern can be another.", "It isn't an altermagnet, since a translation takes one spin's atoms to the other's, which makes the two spins' bands the same at every k-point. None of the orders that were searched is one.", "The remaining notes are on the crystal's structure and ground state.", "The crystal lies 23 meV per atom above another structure of this formula, one built by analogy with a form of ScRh₆Ir, in space group Fm-3m."]}}